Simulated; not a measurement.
{"formula": "SrGe2", "space_group": "R-3m", "property": "optical response and colour of a metal", "method": {"name": "r²SCAN", "program": "dft", "known_error": "In our tests on 21 metals, its reflectance near 633 nm missed the measured one by 4 percentage points in the median, but by 19 to 28 in copper, TiN and AuAl₂, and in an earlier test by 38 in VN."}, "notes": ["The spectrum is that of independent particles, without local fields or spin–orbit coupling. The free electrons' damping isn't calculated, but taken as 0.1 eV. The transitions between bands are smeared by 0.1 eV, and their lifetimes, which would smooth peaks and dips, are left out.", "A reflectance is a flat surface's at normal incidence, and the colour is that of its mirror reflection in daylight. They and ε are means over polarisations. The film is free-standing and has that mean ε, and the sunlight is AM1.5G. The sphere is far smaller than the wavelength, and a value for a range is a mean over photon energy.", "The lowest plasmon is taken as the first energy at which ε₁ rises through zero with an ε₂ under 2, or under 5 if that zero is sharp. The strongest peak of energy loss can lie far higher."], "structure": {"cell": {"a": 4.065, "c": 16.716}, "sites": [["Sr", "3a", 0, 0, 0], ["Ge", "6c", 0, 0, 0.1988]], "relaxed_in": "r²SCAN", "starting_structure": "a calculated one from the Alexandria database"}, "values": {"unscreened_plasma_energy_of_free_electrons_eV": 1.66, "least_unscreened_plasma_energy_over_polarisations_eV": 1.4, "polarisation_of_plasmon_and_onset": "along c", "lowest_plasmon_eV": 0.56, "interband_onset_eV": 0.94, "width_of_clear_window_above_plasmon_eV": 0.38, "reflectance_percent": {"450 nm": 51, "550 nm": 47, "633 nm": 43, "650 nm": 43}, "permittivity_at_633_nm": {"ε1": 19, "ε2": 12}, "interband_ε2": {"0.5 eV": 0.11, "0.75 eV": 1.3, "1 eV": 3.0, "1.25 eV": 4.5, "1.5 eV": 7.9, "2 eV": 12, "3 eV": 19, "5 eV": 7.9}, "colour_CIELAB": {"L*": 74, "a*": -1, "b*": -5, "C*": 5}, "sunlight_absorbed_by_an_opaque_piece_percent": 58, "daylight_through_a_10_nm_film_percent": 22, "width_of_hyperbolic_range_eV": 0.13, "absorption_of_a_small_sphere_in_water_um2_per_um3": {"400 to 700 nm": 8.3, "700 to 1350 nm": 1.9}, "mean_interband_ε2_from_800_to_2500_nm": 3.3}, "ground_state": {"method": "r²SCAN", "program": "dft", "energy_above_hull_meV_per_atom": 37, "magnetic_order": "none"}, "notes_on_the_results": {"notes": ["The free electrons' plasma energy is 1.66 eV (1.4 across c and 2.1 along c). The plasmon is given for light polarised along c, where the crystal conducts best. With the transitions between bands, the lowest plasmon lies at 0.56 eV, where that polarisation's ε₁ rises through zero and ε₂, with the free electrons' part, is 2.4. With such a loss a zero counts only if its width is under a fifth of its energy, and this one's width is 0.10 eV, which depends on the assumed damping. By axis, the lowest plasmons are: none under 8 eV (a zero at 0.32 eV is too damped) across c and 0.56 eV along c.", "Up to 8 eV, the mean ε₂ of the transitions between bands has a local peak of 24 at 2.6 eV. For light polarised along c, the ε₂ of the transitions between bands first reaches 1 at 0.94 eV. It stays under 1 from the plasmon up to 0.94 eV, which is a clear window of 0.38 eV.", "At 633 nm, depending on the polarisation, it reflects 46% across c and 37% along c, a contrast of 9 points.", "Between 0.5 and 5 eV, a small sphere of it in water absorbs with its most prominent peak at 0.51 eV, where its cross-section for each volume is 5.8 μm² per μm³ and ε is −3.0 + 3.2i for the polarisation that absorbs most. By 5 eV that cross-section has risen further, to 75. The sphere's plasmon needs ε₁ near −3.5 and a small ε₂.", "From 0.37 eV to 0.50 eV the crystal is hyperbolic: ε₁ is negative for one polarisation and positive for another, and in both larger in size than ε₂. The loss matters least at 0.40 eV, where ε is 6.2 + 3.0i across c and −13 + 6.5i along c. Its lower end is set by the positive ε₁, and just beyond it ε is 3.6 + 4.0i across c. Its upper end is set by the negative ε₁, and just beyond it ε is −3.0 + 3.2i along c.", "The remaining notes are on the crystal's structure and ground state.", "The crystal lies 37 meV per atom above another structure of this formula, a measured one (COD 7221212) in space group P-3m1."]}, "run_times": {"this_property": ["r²SCAN single point with independent-particle optics (3 atoms, 864 k-points, 48 bands, k·p interpolation between the k-points): 49 s on 4 vCPUs (Intel Xeon)."]}}